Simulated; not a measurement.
{"formula": "Sc4NiPd2", "space_group": "R-3m", "property": "relaxed structure and formation energy", "method": {"name": "r²SCAN", "program": "dft", "known_error": "On alloys and other crystals with few anions or none in our tests, it missed measured formation enthalpies by 0.05 eV per atom and volumes by 1.5% on average. Its competing phases and elements may have used any of our builds. Put on one zero, their energies agreed within 0.13 meV per atom in nine of ten, but about one magnetic run in fifty ended in another state."}, "notes": ["A learned potential took the relaxation's first steps, and DFT finished it. No distortion of lower symmetry was looked for, except any that an order of spins or orbitals brings, so the crystal may be unstable against one.", "The hull is built from a list of measured and predicted phases of these elements, in the same method. Most of those were relaxed by a learned potential and then loosely by DFT, which in a few left the potential's cell as it was.", "In our tests the cohesive energies of 22 transition metals missed by 0.4 eV per atom on average, and a compound carries its elements' errors in proportion.", "The states at the Fermi level are averaged over about 0.1 eV.", "A label such as Sc1 counts that element's sites, in the structure's order.", "The formation energy is relative to hcp Sc (ferromagnetic in r²SCAN, unlike the real metal; the moments lower that metal by about 40 meV per Sc atom), ferromagnetic fcc Ni and fcc Pd (ferromagnetic in r²SCAN, unlike the real metal; the moments lower that metal by about 10 meV per Pd atom).", "Our list of phases has no other structure of this formula, so none was compared."], "structure": {"cell": {"a": 4.558, "c": 22.362}, "sites": [["Sc", "6c", 0, 0, 0.1245], ["Sc", "6c", 0, 0, 0.3753], ["Ni", "3a", 0, 0, 0], ["Pd", "6c", 0, 0, 0.2524]], "relaxed_in": "r²SCAN", "before_relaxation": {"source": "a calculated one from the Alexandria database", "space_group": "R-3m", "cell": {"a": 4.592, "c": 22.437}, "sites": [["Sc", "6c", 0, 0, 0.1248], ["Sc", "6c", 0, 0, 0.3754], ["Ni", "3a", 0, 0, 0], ["Pd", "6c", 0, 0, 0.2519]]}}, "values": {"formation_energy_eV_per_atom": -0.608, "energy_above_hull_meV_per_atom": 69, "cohesive_energy_eV_per_atom": 4.75, "band_gap_eV": 0.0, "states_at_fermi_level_per_eV_per_atom": 0.7, "unenhanced_sommerfeld_coefficient_mJ_per_K2_per_mol_of_atoms": 1.66, "density_g_per_cm3": 5.59, "volume_Å3_per_atom": 19.16, "magnetic_order": "none", "dimensions_of_bonding": 3, "is_polar": false, "nearest_neighbours_Å": {"Sc–Pd": 2.75, "Sc–Ni": 2.78}, "neighbours": {"Sc1": "1 Ni at 2.78 Å, 4 Pd (3 at 2.81 and 1 at 2.86 Å) and 6 Sc (3 at 3.22 and 3 at 3.24 Å)", "Sc2": "4 Pd (1 at 2.75 and 3 at 2.77 Å), 3 Ni at 2.79 Å and 6 Sc (3 at 3.22 and 3 at 3.23 Å)", "Ni": "8 Sc (2 at 2.78 and 6 at 2.79 Å) and 6 Pd at 3.19 Å", "Pd": "8 Sc at 2.75 to 2.86 Å and 3 Ni at 3.19 Å"}, "lowest_mixture_of_other_formulas": [{"formula": "Sc2Pd", "space_group": "Fd-3m", "share_of_atoms": 0.429, "formation_energy_eV_per_atom": -0.662, "structure_is_from": "the Materials Project"}, {"formula": "ScNi", "space_group": "Pm-3m", "share_of_atoms": 0.286, "formation_energy_eV_per_atom": -0.466, "structure_is_from": "the Materials Project"}, {"formula": "ScPd", "space_group": "Pm-3m", "share_of_atoms": 0.286, "formation_energy_eV_per_atom": -0.908, "structure_is_from": "the Materials Project"}], "energy_above_that_mixture_meV_per_atom": 69}, "notes_on_the_results": {"notes": ["No lower state came from starting with parallel or opposed spins."]}, "run_times": {"relaxation_and_ground_state": ["The learned potential PET-OMat, first guess at the structure, which DFT may not use (7 atoms): 11 s on 4 vCPUs (AMD EPYC).", "r²SCAN single point, 7 runs: from 12 s (7 atoms, 256 k-points, light settings) to 56 s (14 atoms, 128 k-points, spin-polarised, light settings) on 4 vCPUs (Intel Xeon), summing to 3.2 min.", "r²SCAN single point, 2 runs (14 atoms, 128 k-points, spin-polarised, light settings): 8 to 30 s each on 16 vCPUs.", "r²SCAN relaxation (7 atoms, 256 k-points, 5 steps): 29 s on 4 vCPUs (Intel Xeon).", "r²SCAN single point with band energies (7 atoms, 392 k-points, bands at 180 k-points): 23 s on 4 vCPUs (Intel Xeon).", "Together these used 27 vCPU-minutes."]}}